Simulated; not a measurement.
{"formula": "FeF3", "space_group": "C2/m", "property": "electric field gradients and quadrupole couplings", "method": {"name": "r²SCAN+U+rVV10 (U = 2.5 eV on Fe)", "program": "dft", "known_error": "In our tests on 74 crystals, none a known magnet or with a U, 83 quadrupole couplings lay typically 10% from the measured ones, but small ones can be far off, and in four salts with nearly degenerate d orbitals Fe's Mössbauer splittings were mostly 1.6 to 3 times too large."}, "notes": ["The gradients are for atoms at rest. Vzz is the tensor's principal value of largest size. A site's number counts its element's sites in the structure's order.", "The gradients are those of the magnetic state, whose order, uneven filling of the orbitals or slight distortion can give a site a gradient or an asymmetry that the structure's symmetry forbids. Where it makes a site's atoms differ, the largest is given.", "The remaining notes are on the crystal's structure and ground state.", "In our tests on five chlorides and bromides, the gap in r²SCAN with a U was up to 1.5 eV too narrow. We have tested no fluoride, whose gap may be several eV too narrow.", "r²SCAN+U+rVV10 can choose the wrong magnetic order, or give one to a crystal that really has none."], "values": {"sites": {"Fe": {"Vzz_1e21_V_per_m2": 2.81, "asymmetry": 0.11}, "F1": {"Vzz_1e21_V_per_m2": 6.83, "asymmetry": 0.78, "Vzz_axis": "along b"}, "F2": {"Vzz_1e21_V_per_m2": 6.8, "asymmetry": 0.78, "Vzz_axis": "at 38° to its shortest bond (to Fe)"}}}, "structure": {"cell": {"a": 5.285, "b": 9.118, "c": 4.707, "beta": 111.55}, "sites": [["Fe", "4g", 0, 0.1664, 0], ["F", "4i", 0.1968, 0, 0.238], ["F", "8j", 0.2361, 0.1876, 0.7673]], "relaxed_in": "r²SCAN+U+rVV10 (U = 2.5 eV on Fe)", "starting_structure": "a calculated one from the Open Quantum Materials Database"}, "ground_state": {"method": "r²SCAN+U+rVV10", "program": "dft", "energy_above_hull_meV_per_atom": 120, "magnetic_order": "antiferromagnetic"}, "notes_on_the_results": {"notes": ["By Löwdin's projections, F1's p orbital along the axis of Vzz holds 1.84 electrons, and the two across it 1.92 each on average; F2's p orbital along the axis of Vzz holds 1.84 electrons, and the two across it 1.92 each on average. These counts move charge from anions to cations, so they compare only between sites with like neighbours, and to about 0.03 electron. In our tests an imbalance of under 0.2 electron followed the gradient poorly.", "The remaining notes are on the crystal's structure and ground state.", "The crystal lies 120 meV per atom above another structure of this formula, a measured one (COD 1000476) in space group R-3c."]}, "run_times": {"this_property": ["r²SCAN+U+rVV10 single point with electric field gradients (8 atoms, 336 k-points, spin-polarised): 29 s on 16 vCPUs (Intel Xeon).", "r²SCAN+U+rVV10 single point (8 atoms, 336 k-points, spin-polarised): 41 s on 16 vCPUs (Intel Xeon).", "Together these used 19 vCPU-minutes."]}}